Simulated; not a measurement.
{"formula": "Sr2Mg6In3", "space_group": "P-62m", "property": "optical response and colour of a metal", "method": {"name": "r²SCAN", "program": "dft", "known_error": "In our tests on 21 metals, its reflectance near 633 nm missed the measured one by 4 percentage points in the median, but by 19 to 28 in copper, TiN and AuAl₂, and in an earlier test by 38 in VN."}, "notes": ["The spectrum is that of independent particles, without local fields or spin–orbit coupling. The free electrons' damping isn't calculated, but taken as 0.1 eV. The transitions between bands are smeared by 0.1 eV, and their lifetimes, which would smooth peaks and dips, are left out.", "A reflectance is a flat surface's at normal incidence, and the colour is that of its mirror reflection in daylight. They and ε are means over polarisations. The film is free-standing and has that mean ε, and the sunlight is AM1.5G. The sphere is far smaller than the wavelength, and a value for a range is a mean over photon energy. The dip is the lowest clear local minimum from 390 to 750 nm, and its place is only rough.", "The lowest plasmon is taken as the first energy at which ε₁ rises through zero with an ε₂ under 2, or under 5 if that zero is sharp. The strongest peak of energy loss can lie far higher. Over 8 eV ε₁ often grazes zero, so the plasmon can be many eV wide, and another zero could have counted. Its energy hasn't been tested against measurement."], "values": {"unscreened_plasma_energy_of_free_electrons_eV": 3.67, "least_unscreened_plasma_energy_over_polarisations_eV": 2.92, "polarisation_of_plasmon_and_onset": "along c", "lowest_plasmon_eV": 10.38, "interband_onset_eV": null, "reflectance_percent": {"450 nm": 61, "550 nm": 55, "633 nm": 61, "650 nm": 61}, "permittivity_at_633_nm": {"ε1": -6.9, "ε2": 14}, "dip_in_reflectance": {"wavelength_nm": 550, "reflectance_percent": 55}, "interband_ε2": {"0.5 eV": 100, "0.75 eV": 56, "1 eV": 31, "1.25 eV": 25, "1.5 eV": 21, "2 eV": 14, "3 eV": 9.6, "5 eV": 2.3}, "plasmonic_quality_−ε1/ε2_at_633_nm": 0.48, "colour_CIELAB": {"L*": 80, "a*": 2, "b*": -4, "C*": 4}, "sunlight_absorbed_by_an_opaque_piece_percent": 34, "daylight_through_a_10_nm_film_percent": 29, "width_of_hyperbolic_range_eV": 0.0, "absorption_of_a_small_sphere_in_water_um2_per_um3": {"400 to 700 nm": 19, "700 to 1350 nm": 5.6}, "mean_interband_ε2_from_800_to_2500_nm": 42}, "structure": {"cell": {"a": 8.715, "c": 4.776}, "sites": [["Sr", "2c", "1/3", "2/3", 0], ["Mg", "3f", 0.2012, 0, 0], ["Mg", "3g", 0.7228, 0, 0.5], ["In", "3g", 0.3864, 0, 0.5]], "relaxed_in": "r²SCAN", "starting_structure": "a calculated one from the Alexandria database"}, "ground_state": {"method": "r²SCAN", "program": "dft", "energy_above_hull_meV_per_atom": 60, "magnetic_order": "none"}, "notes_on_the_results": {"notes": ["The free electrons' plasma energy is 3.67 eV (2.9 across c and 4.8 along c). The plasmon is given for light polarised along c, where the crystal conducts best. With the transitions between bands, the lowest plasmon lies at 10.38 eV, where that polarisation's ε₁ rises through zero and ε₂, with the free electrons' part, is 0.19.", "For light polarised along c, the ε₂ of the transitions between bands is already over 1 at 0.3 eV, the lowest energy that is looked at, so no onset is given. A clear window, in which it stays under 1 just above the plasmon, is looked for only where the plasmon lies under 5 eV.", "At 633 nm, depending on the polarisation, it reflects 62% across c and 58% along c, a contrast of 4 points.", "The absorption of a small sphere of it in water has no strong, clear peak between 0.5 and 5 eV, but rises to 227 μm² per μm³ by 5 eV. The sphere's plasmon needs ε₁ near −3.5 and a small ε₂.", "From 0.3 eV, the lowest energy that is looked at, to 0.49 eV, ε₁ is negative for one polarisation and positive for another. But to count as hyperbolic it has to be larger in size than ε₂ in both, and no such range is 0.05 eV wide. Within that stretch it comes nearest at 0.38 eV, where ε is 14 + 122i across c and −158 + 163i along c."]}, "run_times": {"this_property": ["r²SCAN single point with independent-particle optics (11 atoms, 225 k-points, 158 bands, k·p interpolation between the k-points): 1.7 min on 4 vCPUs (AMD EPYC)."]}}